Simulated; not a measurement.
{"formula": "Ta2MoB2", "space_group": "P4/mbm", "property": "relaxed structure and formation energy", "method": {"name": "r²SCAN", "program": "dft", "known_error": "On alloys and other crystals with few anions or none in our tests, it missed measured formation enthalpies by 0.05 eV per atom and volumes by 1.5% on average. Its competing phases and elements may have used one too. Put on one zero, their energies agreed within 0.13 meV per atom in nine of ten, but about one magnetic run in fifty ended in another state."}, "notes": ["A learned potential took the relaxation's first steps, and DFT finished it. No distortion of lower symmetry was looked for, except any that an order of spins or orbitals brings, so the crystal may be unstable against one.", "The values with spin–orbit coupling rest on a further run, with no atom moved. All the others leave it out.", "The hull is built from a list of measured and predicted phases of these elements, in the same method. Most of those were relaxed by a learned potential and then loosely by DFT, which in a few left the potential's cell as it was.", "In our tests the cohesive energies of 22 transition metals missed by 0.4 eV per atom on average, and a compound carries its elements' errors in proportion.", "The states at the Fermi level are averaged over about 0.1 eV.", "The formation energy is relative to bcc Ta, bcc Mo and α-rhombohedral B.", "Our list of phases has no other structure of this formula, so none was compared."], "structure": {"cell": {"a": 6.089, "c": 3.268}, "sites": [["Ta", "4g", 0.1784, 0.6784, 0], ["Mo", "2b", 0, 0, 0.5], ["B", "4h", 0.3907, 0.8907, 0.5]], "relaxed_in": "r²SCAN", "before_relaxation": {"source": "a calculated one from the Open Quantum Materials Database", "space_group": "P4/mbm", "cell": {"a": 6.111, "c": 3.282}, "sites": [["Ta", "4g", 0.1782, 0.6782, 0], ["Mo", "2b", 0, 0, 0.5], ["B", "4h", 0.3908, 0.8908, 0.5]]}}, "values": {"formation_energy_eV_per_atom": -0.769, "energy_above_hull_meV_per_atom": 0, "cohesive_energy_eV_per_atom": 7.55, "band_gap_eV": 0.0, "states_at_fermi_level_per_eV_per_atom": 0.21, "unenhanced_sommerfeld_coefficient_mJ_per_K2_per_mol_of_atoms": 0.5, "density_g_per_cm3": 13.14, "volume_Å3_per_atom": 12.12, "magnetic_order": "none", "formation_energy_with_spin_orbit_eV_per_atom": -0.771, "band_gap_with_spin_orbit_eV": 0.0, "states_at_fermi_level_with_spin_orbit_per_eV_per_atom": 0.2, "dimensions_of_bonding": 3, "is_polar": false, "nearest_neighbours_Å": {"B–B": 1.88, "Ta–B": 2.43, "Mo–B": 2.47}, "neighbours": {"Ta": "6 B (4 at 2.43 and 2 at 2.45 Å), 4 Mo at 2.77 Å and 7 Ta (1 at 3.07, 4 at 3.17 and 2 at 3.27 Å)", "Mo": "4 B at 2.47 Å, 8 Ta at 2.77 Å and 2 Mo at 3.27 Å", "B": "1 B at 1.88 Å, 6 Ta (4 at 2.43 and 2 at 2.45 Å) and 2 Mo at 2.47 Å"}, "lowest_mixture_of_other_formulas": [{"formula": "TaB", "space_group": "Cmcm", "share_of_atoms": 0.48, "formation_energy_eV_per_atom": -0.884, "structure_is_from": "the Materials Project"}, {"formula": "Ta3Mo3B4", "space_group": "Amm2", "share_of_atoms": 0.4, "formation_energy_eV_per_atom": -0.668, "structure_is_from": "Alexandria"}, {"formula": "TaMo2", "space_group": "I4/mmm", "share_of_atoms": 0.12, "formation_energy_eV_per_atom": -0.182, "structure_is_from": "OQMD"}], "energy_above_that_mixture_meV_per_atom": -55}, "notes_on_the_results": {"notes": ["The relaxed crystal is itself among the listed phases, one built by analogy with a form of Nb₂MoB₂.", "No lower state came from starting with parallel spins.", "Its electrons could fill whole bands, but these overlap the next by at least 0.78 eV."]}, "run_times": {"relaxation_and_ground_state": ["The learned potential PET-MAD, first guess at the structure, which DFT may not use (10 atoms): 16 s on 4 vCPUs (AMD EPYC).", "r²SCAN single point, 5 runs (10 atoms): from 7 s (72 k-points, spin-polarised) to 16 s (704 k-points) on 4 vCPUs (AMD EPYC), summing to 61 s.", "r²SCAN relaxation (10 atoms, 300 k-points, 6 steps): 11 s on 4 vCPUs (AMD EPYC).", "r²SCAN relaxation (10 atoms, 704 k-points, 3 steps): 9 s on 16 vCPUs (AMD EPYC).", "r²SCAN single point with band energies (10 atoms, 350 k-points, bands at 188 k-points): 8 s on 16 vCPUs (AMD EPYC).", "r²SCAN single point with density of states (10 atoms, 225 k-points, 1,800-point k-mesh for the density of states): 13 s on 4 vCPUs (AMD EPYC).", "r²SCAN+SOC single point with density of states (10 atoms, 225 k-points, 1,800-point k-mesh for the density of states): 20 s on 16 vCPUs (AMD EPYC).", "Together these used 17 vCPU-minutes."]}}